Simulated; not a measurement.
{"formula": "NpCoBeP2", "space_group": "I-4m2", "property": "magnetic ground state among collinear orders", "method": {"name": "r²SCAN", "program": "dft", "known_error": "On compounds of Ce, Yb and the actinides in our tests, it told rightly whether a magnet has a net moment or is an antiferromagnet in 29 of 41, and gave moments to 30 of 43 that have no magnetic order."}, "notes": ["The moments are spins alone, and a site's is that within a sphere whose radius is about 0.4 of its atom's shortest bond.", "The values with spin–orbit coupling rest on a further run, with no atom moved and the spins started along c. All the others leave it out. A small change in an actinide's spin doesn't show that the coupling matters little.", "Moments that are too large can reverse the polarisation's sign, as they do in iron.", "r²SCAN puts the magnetic metals Cr, Fe and Co too low in energy beside many of their compounds, so one that has been made can seem unstable, most of all where that element is among its competing phases.", "A partly filled 5f shell has several states in r²SCAN, and a calculation can end in one that is up to 0.1 eV per atom above the lowest, with another gap and another ranking of the magnetic orders. In our tests, r²SCAN's volumes for metals with moments on uranium, plutonium or americium ran from 6% too small to 15% too large.", "The moments on neptunium are the spins alone, without the orbital moment, which opposes the spin and is usually as large or larger. The real moments on neptunium, and their order, may be quite different, and in many such metals they vanish.", "In our tests r²SCAN made most magnetic metals' net moments too large, a few by over half. A weak moment can be several times too large, and even a large one may not be real.", "DFT can miss strong correlation in the 5f bands of neptunium, so the real states at the Fermi level may be quite different."], "caution": "Some of these results are doubtful; see the notes after them.", "structure": {"cell": {"a": 3.638, "c": 10.728}, "sites": [["Np", "2a", 0, 0, 0], ["Co", "2c", 0, 0.5, 0.25], ["Be", "2d", 0, 0.5, 0.75], ["P", "4e", 0, 0, 0.3656]], "relaxed_in": "r²SCAN", "starting_structure": "a calculated one from the Alexandria database"}, "values": {"magnetic_order": "ferromagnetic", "kind_of_order_is_decided_in_this_method": false, "net_moment_μB_per_formula_unit": 3.68, "magnetisation_T": 0.6, "site_moments_μB": {"Np": 3.48, "Co": -0.13, "P": -0.04}, "spin_polarisation_at_fermi_level_percent": -5, "with_spin_orbit": {"sizes_of_spin_moments_μB": {"Np": 3.25}, "net_spin_moment_μB_per_formula_unit": 3.4}, "without_it_on_the_same_k_points": {"sizes_of_spin_moments_μB": {"Np": 3.48}, "net_spin_moment_μB_per_formula_unit": 3.7}, "list_of_orders_from_another_structure_or_filling": [{"order": "spins opposed in half of the Np–Np pairs at 3.61 Å and half at 5.99 Å", "energy_meV_per_magnetic_atom": -66}, {"order": "spins opposed in none of the Np–Np pairs at 3.61 Å and all at 5.99 Å", "energy_meV_per_magnetic_atom": -34}, {"order": "spins opposed in all of the Np–Np pairs at 3.61 Å and half at 5.99 Å", "energy_meV_per_magnetic_atom": -34}, {"order": "parallel spins", "energy_meV_per_magnetic_atom": 0}]}, "ground_state": {"method": "r²SCAN", "program": "dft", "energy_above_hull_meV_per_atom": 65}, "notes_on_the_results": {"notes": ["By their coarse meshes of k-points, the list's energies can be several meV off.", "The polarisation is averaged over about 0.1 eV, and is negative since it favours the minority spin.", "The magnetic order is undecided, since an order that lay near or below parallel spins in rougher runs has no final run on this structure. The values are for the lowest that has one.", "This is the lowest state found from four collinear starts. The list's distances and energies, per Np, are from rougher runs with fewer k-points, on the structure to which parallel spins first relaxed. With the two compared states relaxed and with the full k-points, the best other state lies 22 meV per Np higher.", "Parallel spins gain 95 meV per Np by a distortion that changes the crystal's symmetry, to which an opposed order led. Much of that gain may come from another filling of the f orbitals, and not from the atoms' moves.", "A distortion to a lower symmetry strains the crystal by up to 0.5%, which is averaged out in the structure that is given.", "Another order, which lay 34 meV per Np below parallel spins in the rougher runs, has no final run on this state's structure. So their lead may be smaller.", "The list is from before parallel spins gained 95 meV per Np, so its differences hold much of that gain, and aren't couplings of the spins.", "Spin–orbit coupling takes the ground state's density of states at the Fermi level from 0.50 to 0.64 per eV per atom."]}}